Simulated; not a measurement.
{"formula": "La4CBiTe", "space_group": "Cmcm", "property": "electric field gradients and quadrupole couplings", "method": {"name": "r²SCAN+rVV10", "program": "dft", "known_error": "In our tests on 74 crystals, none a known magnet or with a U, 83 quadrupole couplings lay typically 10% from the measured ones, but small ones can be far off, and in four salts with nearly degenerate d orbitals Fe's Mössbauer splittings were mostly 1.6 to 3 times too large."}, "notes": ["The gradients are for atoms at rest. Vzz is the tensor's principal value of largest size. A coupling is the size of eQVzz/h, for the isotope's tabulated quadrupole moment Q (Stone, IAEA, INDC(NDS)-0833, 2021, and for Bi arXiv:2503.19488). A site's number counts its element's sites in the structure's order. The gradients are calculated with harder PAW data than usual, which can change the gradients at elements other than Bi by about a tenth.", "Spin–orbit coupling is left out, which can move the gradients at and beside Bi and Te. In our tests it moved some heavy elements' by next to nothing, and Bi's in Bi₂Se₃ by over half.", "The gradients are those of the magnetic state, whose order, uneven filling of the orbitals or slight distortion can give a site a gradient or an asymmetry that the structure's symmetry forbids. Where it makes a site's atoms differ, the largest is given. An NQR line leaves out the hyperfine field of that order, which would split it."], "caution": "Some of these results are doubtful; see the notes after them.", "structure": {"cell": {"a": 7.009, "b": 17.533, "c": 6.93}, "sites": [["La", "4c", 0, 0.0836, 0.25], ["La", "4c", 0, 0.4166, 0.25], ["La", "8d", 0.25, 0.25, 0], ["C", "4c", 0, 0.2172, 0.25], ["Bi", "4c", 0, 0.6062, 0.25], ["Te", "4c", 0, 0.8891, 0.25]], "relaxed_in": "r²SCAN+rVV10", "starting_structure": "a calculated one from the Alexandria database"}, "values": {"sites": {"La1": {"Vzz_1e21_V_per_m2": -17.5, "asymmetry": 0.47, "isotope": "139La", "quadrupole_coupling_size_MHz": 87.1, "highest_NQR_line_MHz": 18.2}, "La2": {"Vzz_1e21_V_per_m2": 6.82, "asymmetry": 0.37, "isotope": "139La", "quadrupole_coupling_size_MHz": 34.0, "highest_NQR_line_MHz": 7.18}, "La3": {"Vzz_1e21_V_per_m2": -36.3, "asymmetry": 0.32, "isotope": "139La", "quadrupole_coupling_size_MHz": 181, "highest_NQR_line_MHz": 38.3}, "C": {"Vzz_1e21_V_per_m2": 1.33, "asymmetry": 0.28}, "Bi": {"Vzz_1e21_V_per_m2": -8.89, "asymmetry": 0.29, "Vzz_axis": "along b (towards a neighbouring La)", "isotope": "209Bi", "quadrupole_coupling_size_MHz": 90.7, "highest_NQR_line_MHz": 15.0}, "Te": {"Vzz_1e21_V_per_m2": 5.07, "asymmetry": 0.57}}}, "ground_state": {"method": "r²SCAN+rVV10", "program": "dft", "energy_above_hull_meV_per_atom": 104, "magnetic_order": "antiferromagnetic", "kind_of_order_is_decided_in_this_method": false}, "notes_on_the_results": {"notes": ["By Löwdin's projections, Bi's p orbital along the axis of Vzz holds 1.27 electrons, and the two across it 1.27 each on average. These counts move charge from anions to cations, so they compare only between sites with like neighbours, and to about 0.03 electron. In our tests an imbalance of under 0.2 electron followed the gradient poorly.", "At La1, La2, La3, C and Te, a coarser mesh of k-points may change the gradient by up to a quarter, or by 0.04 × 10²¹ V/m² where it is small.", "The remaining notes are on the crystal's structure and ground state.", "The crystal's relaxation moved far from the starting structure.", "The magnetic order is undecided, since the lowest states are too close to rank with confidence. Only some starts reach its moments, and DFT often gives such a metal moments that the real one lacks, so this one's may not be real."]}, "run_times": {"this_property": ["r²SCAN+rVV10 single point with electric field gradients, 2 runs (28 atoms, spin-polarised, 800 eV cutoff): 9.9 min (60 k-points) and 26 min (144 k-points) on 16 vCPUs (Intel Xeon).", "r²SCAN+rVV10 single point (28 atoms, 100 k-points, spin-polarised): 2.2 min on 16 vCPUs (AMD EPYC).", "Together these used 10 vCPU-hours."]}}